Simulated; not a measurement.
{"formula": "In2Ge2O7", "space_group": "Fd-3m", "property": "surface energy and band edges", "of": {"face": "(3 3 1)", "terminations": ["O, with O at 0.10 Å and In3GeO4 at 0.38 Å beneath it as cut", "2 O, with O at 0.41 Å beneath it as cut"]}, "method": {"name": "r²SCAN on a slab", "program": "dft", "known_error": "We haven't tested such a face's values against measurement."}, "notes": ["The surface stress is rough: in our test on one face of a metal, it went from 0.8 to 1.9 N/m with the mesh and the thickness.", "The cut parts a slightly buckled plane of atoms, and a face that ends in the whole plane can have very different values.", "The cut breaks 11.6 In–O (2.11 to 2.40 Å) and 8.7 Ge–O (1.88 Å) bonds per nm², for the two new faces together.", "The slab's two sides differ, so its energy and stress are their means, and any pair of numbers is in the order of the terminations.", "The slab is bare and stoichiometric. A learned potential (PET-OMat) chose its cut and starting positions, from which r²SCAN relaxed it, with its middle held. A reconstruction may have been missed.", "The remaining notes are on the crystal's structure and ground state.", "The gap of an oxide of Zn, Cd, In or tetravalent Sn in r²SCAN is often half the real one."], "caution": "Some of these results are doubtful; see the notes after them.", "structure": {"origin_choice": 2, "cell": {"a": 9.738}, "sites": [["In", "16c", 0, 0, 0], ["Ge", "16d", 0.5, 0.5, 0.5], ["O", "8a", 0.125, 0.125, 0.125], ["O", "48f", 0.4214, 0.125, 0.125]], "relaxed_in": "r²SCAN", "starting_structure": "a calculated one from the Materials Project", "slab": {"atoms": 176, "thickness_A": 17.9, "surface_cell": {"a": 6.89, "b": 15.4, "gamma": 77.1}}}, "values": {"mean_surface_energy_J_per_m2": 1.54, "ionisation_energy_eV": null, "electron_affinity_eV": null, "mean_tensile_surface_stress_averaged_over_directions_N_per_m": 3.6, "outer_atoms_move_out_from_slab_middle_A": [{"O": 0.01}, {"O": -0.07}]}, "ground_state": {"method": "r²SCAN", "program": "dft", "energy_above_hull_meV_per_atom": 0, "magnetic_order": "none"}, "notes_on_the_results": {"notes": ["Once relaxed, the slab seems to have an electric field inside, which tilts its levels from one face to the other. So its levels are unreliable, and aren't given as values.", "The slab has next to no gap, because its faces have states of their own or charge passes between them. Moments or a larger reconstruction could open a gap and lower the energy.", "Another cut of this face, which the learned potential puts about as low or lower, wasn't calculated to the end or failed a check."]}, "run_times": {"this_property": ["The learned potential PET-OMat, first guess at the structure, which DFT may not use (22 atoms): 11 s on 4 vCPUs (AMD EPYC).", "The learned potential PET-OMat, screening and relaxations of candidate slabs, 6 runs: from 12 s (at most 128 atoms) to 8.0 min (at most 200 atoms, 2 faces) on 16 vCPUs, summing to 25 min.", "r²SCAN relaxation in a fixed cell, 5 runs (cell with vacuum): from 44 s (66 atoms, 6 k-points, 6 steps) to 13 min (176 atoms, 18 k-points, 7 steps) on 16 vCPUs, summing to 23 min.", "r²SCAN single point, 17 runs: from 8 s (22 atoms, 78 k-points) to 15 min (198 atoms, 32 k-points, cell with vacuum) on 16 vCPUs, summing to 68 min.", "r²SCAN single point, 4 runs: from 12 s (22 atoms, 45 k-points) to 55 s (66 atoms, 4 k-points, cell with vacuum) on 4 vCPUs, summing to 2.3 min.", "r²SCAN single point with band energies, 2 runs (cell with vacuum): 97 s (110 atoms, 9 k-points, bands at 14 k-points) and 17 min (176 atoms, 32 k-points, bands at 15 k-points) on 16 vCPUs (AMD EPYC).", "r²SCAN single point with band energies, 2 runs (22 atoms, bands at 1 k-point): 6 s (3×3×3 k-mesh) and 9 s (4×4×4 k-mesh) on 4 vCPUs (AMD EPYC).", "HSE06 single point with band energies (22 atoms, 4×4×4 k-mesh, bands at 1 k-point): 55 s on 16 vCPUs (Intel Xeon).", "HSE06 single point (66 atoms, 4 k-points, cell with vacuum): 12 min on 16 vCPUs (AMD EPYC).", "HSE06 single point, unfinished (110 atoms, 9 k-points, cell with vacuum): 5.0 h on 32 vCPUs (AMD EPYC).", "Together these used 199 vCPU-hours.", "These runs were for 5 cuts of its faces together."]}}